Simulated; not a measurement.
{"formula": "NaAl2Br8", "space_group": "C2/m", "property": "magnetic ground state among collinear orders", "method": {"name": "r²SCAN+rVV10", "program": "dft", "known_error": "On oxides and halides that come out as metals without a U in our tests, it told rightly whether a magnet has a net moment or is an antiferromagnet in 25 of 44, and gave moments to 32 of 38 that have no magnetic order. Its competing phases and elements may have used any of our builds. Put on one zero, their energies agreed within 0.13 meV per atom in nine of ten, but about one magnetic run in fifty ended in another state."}, "notes": ["The moments are spins alone, and a site's is that within a sphere whose radius is about 0.4 of its atom's shortest bond.", "A label such as Br1 counts that element's sites, in the structure's order.", "Without a U, r²SCAN+rVV10 can turn an insulating oxide or halide with moments into a metal.", "r²SCAN+rVV10 can give a metal moments that are too large, or that the real one lacks, and can choose the wrong order."], "caution": "Some of these results are doubtful; see the notes after them.", "structure": {"cell": {"a": 14.752, "b": 7.222, "c": 6.569, "beta": 93.79}, "sites": [["Na", "2a", 0, 0, 0], ["Al", "4i", 0.1647, 0, 0.626], ["Br", "4i", 0.1713, 0, 0.2722], ["Br", "4i", 0.3138, 0, 0.763], ["Br", "8j", 0.089, 0.2555, 0.7347]], "relaxed_in": "r²SCAN+rVV10", "starting_structure": "a calculated one from the Alexandria database"}, "values": {"magnetic_order": "antiferromagnetic", "kind_of_order_is_decided_in_this_method": true, "net_moment_μB_per_formula_unit": 0.0, "site_moments_μB": {"Br1": [0.11, -0.11], "Br2": [0.15, -0.15], "Br3": [0.01, -0.01]}, "list_of_orders": [{"order": "the ground state's order (spins opposed in all of the Br1–Br2 pairs at 3.74 Å, none at 4.06 Å and none of the Br1–Br1 pairs at 5.98 Å)", "energy_meV_per_magnetic_atom": -3.0}, {"order": "spins opposed in none of the Br1–Br2 pairs at 3.74 Å, none at 4.06 Å and all of the Br1–Br1 pairs at 5.98 Å", "energy_meV_per_magnetic_atom": -0.1}, {"order": "parallel spins", "energy_meV_per_magnetic_atom": 0}]}, "ground_state": {"method": "r²SCAN+rVV10", "program": "dft", "energy_above_hull_meV_per_atom": 76}, "notes_on_the_results": {"notes": ["By their coarse meshes of k-points, the list's energies can be several meV off.", "The crystal's relaxation moved far from the starting structure.", "Spins are parallel out to 3.63 Å, and opposed in all of the Br1–Br2 pairs at 3.73 Å and in none at 4.07 Å. Each spin is spread over several atoms or lies between them. The spin density's absolute value adds up to 0.94 μB per formula unit, and the moments within atomic spheres, without their signs, to 0.55. The state that counts as parallel spins has a net moment of 0.97 μB per formula unit.", "This is the lowest state found from 25 collinear starts. The list's distances and energies, per magnetic atom, are from rougher runs with fewer k-points, on the structure relaxed from parallel spins. With the two compared states relaxed and with the full k-points, this state lies 2.0 meV per magnetic atom below parallel spins. The list leaves out the starts that lost their opposed spins, or that were compared only on other k-points, and some higher states. On the structure relaxed from parallel spins, this order lies 1.7 meV per magnetic atom below them with the full k-points, and 1.0 below them with a finer mesh. The atoms that count as magnetic here are half of the Br.", "The ground state's Fermi level lies about 0.3 eV below a gap of about 4.5 eV, with 2 holes between them for every 22 atoms."]}}